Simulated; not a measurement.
{"material": "amorphous Si₆₁Mg₃₉ oxide", "nominal_atomic_percent": {"Mg": 14.94, "O": 61.69, "Si": 23.37}, "how_its_cells_were_made": "The learned potential PET-MAD-S 1.6 cooled 6 melts of about 100 atoms (starting temperature 3700 to 4300 K) at 81 to 95 K/ps, with its pressure corrected to DFT's, to 45% of their starting temperature, and then to 300 K in a few ps. VASP, in r²SCAN+rVV10 without spin, then relaxed each glass's atoms and volume at 0 K. Springs kept the hot anions from pairing. So fast a quench leaves more disorder than a real glass has, and the composition may really crystallise or unmix.", "cell": "Number 6 of 6. One cell's values scatter about the glass's.", "atoms_in_the_cell": {"Mg": 15, "O": 63, "Si": 24}, "structure": {"method": "A learned potential's quench, last relaxed in r²SCAN+rVV10 by our DFT code.", "cubic_cell_side_angstrom": 10.805, "positions_angstrom": {"Mg": [[10.24, 7.38, 5.55], [5.89, 8.16, 8.2], [9.32, 4.7, 3.64], [9.47, 9.56, 1.75], [8.67, 9.72, 9.28], [7.32, 5.87, 5.42], [2.3, 5.95, 10.77], [0.68, 0.83, 9.2], [4.98, 8.6, 5.66], [3.26, 1.75, 8.35], [7.0, 3.32, 2.18], [8.65, 1.68, 0.03], [1.82, 9.73, 6.33], [2.53, 8.06, 1.96], [5.73, 2.08, 9.87]], "O": [[8.16, 9.4, 0.35], [8.74, 5.97, 9.85], [2.26, 9.33, 10.46], [3.9, 4.74, 10.38], [2.72, 2.07, 3.45], [6.17, 8.97, 4.12], [8.24, 2.85, 7.39], [9.05, 5.8, 1.48], [3.96, 9.07, 2.67], [6.51, 1.51, 6.0], [5.69, 6.86, 6.39], [10.59, 9.86, 9.75], [1.19, 4.35, 3.45], [5.65, 6.58, 9.66], [1.2, 6.65, 6.42], [3.12, 8.34, 5.72], [9.37, 0.72, 1.59], [4.14, 8.73, 8.58], [5.43, 3.11, 1.05], [7.83, 8.11, 8.52], [8.93, 4.6, 5.49], [3.79, 7.17, 0.64], [0.56, 2.29, 1.99], [3.73, 2.12, 10.22], [1.53, 5.47, 8.73], [8.98, 2.93, 2.98], [1.41, 2.7, 8.81], [7.45, 5.63, 3.41], [5.13, 1.15, 8.19], [0.44, 8.86, 1.39], [7.98, 5.58, 7.49], [8.29, 8.12, 2.76], [2.37, 0.55, 5.61], [9.62, 1.42, 9.11], [6.47, 6.88, 1.29], [10.5, 0.87, 3.99], [5.91, 9.73, 6.83], [6.24, 10.47, 2.05], [9.78, 0.77, 6.5], [6.92, 0.72, 10.58], [7.68, 0.31, 7.96], [1.38, 6.3, 1.61], [4.27, 5.2, 7.92], [8.55, 10.13, 4.44], [4.61, 0.31, 4.14], [0.02, 9.38, 5.5], [8.24, 7.66, 5.35], [4.16, 2.46, 5.59], [6.18, 2.9, 3.8], [10.42, 6.33, 3.82], [5.67, 9.0, 10.73], [2.7, 3.68, 1.41], [10.09, 7.09, 7.78], [10.32, 4.26, 7.76], [2.08, 6.95, 3.88], [3.53, 5.65, 5.5], [8.28, 3.56, 0.41], [10.67, 4.32, 10.4], [2.29, 0.02, 8.33], [1.65, 8.45, 8.0], [0.71, 7.32, 9.94], [5.89, 4.33, 5.95], [6.15, 3.87, 9.23]], "Si": [[3.4, 1.3, 4.7], [9.18, 4.85, 0.12], [8.86, 1.41, 7.68], [2.76, 9.35, 8.9], [8.63, 6.73, 8.46], [6.17, 0.46, 7.2], [6.72, 10.11, 0.54], [5.15, 9.96, 3.14], [0.69, 8.83, 10.61], [4.82, 5.48, 6.45], [7.78, 6.62, 2.19], [5.31, 7.43, 0.26], [9.95, 10.68, 5.13], [2.5, 6.9, 5.45], [5.74, 2.77, 5.27], [1.81, 3.08, 2.62], [7.79, 8.72, 4.25], [1.01, 5.96, 3.11], [9.99, 1.72, 2.68], [0.9, 6.98, 8.21], [8.9, 4.27, 7.02], [0.61, 4.09, 8.93], [5.12, 5.03, 9.31], [3.96, 3.31, 0.47]]}}, "density": {"method": "The volume that VASP's r²SCAN+rVV10 gave after the learned potential's quench.", "known_error": "It was 4% from the measured density (root mean square) in 45 oxide glasses and dense films.", "g_per_cm3": 2.69}, "thermal_conductivity": {"method": "Calculated by the harmonic theory of Allen and Feldman, in r²SCAN+rVV10 without spin, by our plane-wave PAW DFT code. That relaxed the cell's atoms again at its volume, to 0.003 eV/Å, and found its force constants by perturbation theory, at 500 eV and Γ. They were interpolated to 4×4×4 wavevectors, with the long-ranged forces of the Born charges. A mode's diffusivity sums its couplings to the others by the heat flux, and we gave that sum's delta function a Gaussian's standard deviation of 1.4 meV, which is four spacings of the lower half of the modes. The modes have Bose–Einstein statistics, and the structure is frozen at every temperature. Anharmonicity, the long free paths of sound waves, any electrons' heat and a film's interfaces are left out.", "known_error": "It usually reads low, and it failed its check on films. For about 55 bulk oxide glasses at room temperature, it gave a median 0.8 of the measured value, and 0.65 to 1.1 for eight in ten. About a quarter of those were measured as diffusivities, which we multiplied by our own heat capacities. For 19 oxide and nitride films the median was 0.8 too, but that range was 0.5 to 1.6, and it predicted the changes between one laboratory's films no better than assuming none. In–Zn and In–Ga–Zn oxides read 0.45 to 0.75, and no oxide of Hf or Zr could be checked. Other temperatures are nearly unchecked, and the cold values can be much lower still, as Si₃N₄'s was at 100 K.", "at_300_k_w_per_m_k": 1.11, "along_x_y_and_z_at_300_k_w_per_m_k": [1.1, 1.15, 1.07], "by_temperature_w_per_m_k": {"100 K": 0.531, "150 K": 0.761, "200 K": 0.918, "250 K": 1.03, "300 K": 1.11, "400 K": 1.21, "500 K": 1.27, "600 K": 1.31}}, "dielectric_response": {"method": "Perturbation theory in r²SCAN+rVV10 by our DFT code, on a shifted 2×2×2 mesh, with the ions' part from the harmonic modes at Γ. One soft mode can dominate that part in a cell.", "known_error": "These weren't themselves checked against measurements. In 356 oxide cells both constants were a median 2% above those of a method in VASP, whose static constant erred by about 25% against measured oxides. That one was 1.6 to 1.8 times too high for five of nine films with much La or Zr, and only 0.4 to 0.6 of the four highest measured constants, those of Nb₂O₅, SrTa₂O₆, LaLuO₃ and a bismuth borate.", "electronic_dielectric_constant": 2.49, "static_dielectric_constant": 6.91, "mean_born_charges_e": {"Mg": 2.06, "O": -1.69, "Si": 3.15}}, "run_times": ["r²SCAN+rVV10 relaxation, perturbation theory with a field and Allen–Feldman sums in our DFT code (102 atoms): 441 s on 16 vCPUs (AMD EPYC)."]}